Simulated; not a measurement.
{"formula": "ScMgZr2", "space_group": "P4/mmm", "property": "orbital make-up of the electronic states", "method": {"name": "r²SCAN, with Löwdin's projections of the states", "program": "our DFT code", "known_error": "In our tests on 61 crystals, our DFT code and VASP agreed within 0.05 eV on a centre and 1 point on a share nine times in ten, but another choice of orbitals often changes a share by 10 to 60% of itself, and typically moves a centre by 0.1 eV, or by 0.3 for an early metal's d and 0.7 for a metal's p."}, "notes": ["Our DFT code projects the states on free atoms' orbitals, made orthogonal by Löwdin's method, and our own script averages over energy, so counts and shares are approximate.", "A shell's centre is the mean energy of the middle 80% of its filled states, over all its element's atoms, and its marks are the means around their 10% and 90% points. Its count includes its share of the bonds, so a formally empty shell has one too.", "Energies are from the Fermi level, and states are counted down to −17 eV. A shell may have gaps between its marks, so its centre is a mean and needn't be a level. Weight in a distant band can pull a mark far out, and the centre too.", "Densities of states are of both spins, and are converged to about 5%, except beside narrow peaks and in dips. Those at the Fermi level are averaged over about 0.1 eV, so beside a steep edge they take in its tail.", "The rest of the states lies in shells that aren't named, such as most elements' outer s, or in no orbital, as between the atoms. Most metals' empty p shells aren't projected on, so their neighbours' counts and shares take in part of that weight.", "The d shell of Sc is wide enough to take in part of the neighbours' states, so its weight in the filled states and at the Fermi level can be too high."], "structure": {"cell": {"a": 3.171, "c": 9.163}, "sites": [["Sc", "1a", 0, 0, 0], ["Mg", "1b", 0, 0, 0.5], ["Zr", "2h", 0.5, 0.5, 0.2494]], "relaxed_in": "r²SCAN", "starting_structure": "a calculated one from the Alexandria database"}, "values": {"filled_shells": {"Sc 3d": {"electrons_per_atom": 1.8, "centre_eV": -0.95, "lower_mark_eV": -2.0, "upper_mark_eV": -0.2}, "Zr 4d": {"electrons_per_atom": 3.3, "centre_eV": -1.09, "lower_mark_eV": -2.5, "upper_mark_eV": -0.2}}, "states_at_the_fermi_level_per_eV_per_atom": 1.27, "mean_states_per_eV_per_atom_in_ranges_from_the_fermi_level": {"−1.5 to 0 eV": 1.21, "−0.3 to 0 eV": 1.16, "0 to 0.3 eV": 1.14, "0 to 1.5 eV": 1.0}, "shares_at_the_fermi_level_percent": {"Zr 4d": 66, "Sc 3d": 15, "the rest": 19}, "states_at_the_fermi_level_per_eV_per_atom_of_its_element": {"Sc 3d": 0.77, "Zr 4d": 1.67}}, "ground_state": {"method": "r²SCAN", "program": "our DFT code", "energy_above_hull_meV_per_atom": 92, "magnetic_order": "none"}, "notes_on_the_results": {"notes": ["Within 1.5 eV of the Fermi level the density of states, per eV and atom and averaged over about 0.1 eV, is highest (1.81) at +1.10 eV. Within 1.5 eV of the Fermi level it is lowest (0.54) at +0.75 eV."]}, "run_times": {"this_property": ["Our DFT code, r²SCAN single point with density of states (4 atoms, 484 k-points, 3,087-point k-mesh for the density of states): 24 s on 4 vCPUs (Intel Xeon)."]}}